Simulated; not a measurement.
{"formula": "CuScO2", "space_group": "R-3m", "property": "point defect", "of": {"defect": "interstitial O"}, "method": {"name": "HSE06 supercell at one k-point, with the atoms held where r²SCAN left them after a search in PBEsol, and corrected for its size", "program": "VASP 6.6.1, with our DFT code for the band gap and the permittivities, and pydefect 0.10.1 for the correction", "known_error": "This sort of defect wasn't checked systematically, but donors' levels deeper than 0.1 eV were 0.3 eV from measured ones on average, and anion vacancies' 0.5 eV."}, "notes": ["Charges from +2 to −2 were calculated, in a supercell of 60 atoms whose images lie 9.6 Å apart. There, at one mean-value k-point, away from Γ, VASP relaxed 17 defect structures with PBEsol, and then, with r²SCAN, the best at each charge that the defect held. A relaxation stops, often at its first step in the second functional, once it is predicted to gain under 4 meV more in the first or 8 meV in the second, and that gain is counted. One that runs out of steps may have up to 50 meV left. The size correction (after Kumagai and Oba) uses a static permittivity of 8.0 to 14.8 by axis.", "Each charge's spin was chosen in PBEsol, at a k-point that splits degenerate levels, so a higher one may be the true one. Only its likeliest places were calculated, so a lower one may have been missed. Only the nearest neighbours are listed, so longer bonds may be left out.", "The remaining notes are on the crystal's structure and ground state.", "r²SCAN binds monovalent Cu in oxides too weakly against divalent Cu and the metal, by about 0.1 eV for each Cu atom in our test against measurement. So it makes Cu₂O unstable against CuO and Cu, though the real one is stable.", "r²SCAN puts Cu's and Ag's filled d levels too high, so such a compound's gap is typically 0.8 to 1.5 eV too narrow, and can close."], "caution": "Some of these results are doubtful; see the notes after them.", "structure": {"cell": {"a": 3.216, "c": 17.031}, "sites": [["Cu", "3a", 0, 0, 0], ["Sc", "3b", 0, 0, 0.5], ["O", "6c", 0, 0, 0.107]], "relaxed_in": "r²SCAN", "starting_structure": "a measured one from the Crystallography Open Database"}, "values": {"host_band_gap_eV": 3.6, "stable_charges": [1, 0, -1, -2], "transition_levels": [{"charges": "+1/0", "above_valence_band_eV": 0.81, "below_conduction_band_eV": 2.78}, {"charges": "0/-1", "above_valence_band_eV": 1.69, "below_conduction_band_eV": 1.91}, {"charges": "-1/-2", "above_valence_band_eV": 2.3, "below_conduction_band_eV": 1.3}]}, "ground_state": {"method": "r²SCAN", "program": "our DFT code", "energy_above_hull_meV_per_atom": 12, "magnetic_order": "none"}, "notes_on_the_results": {"notes": ["VASP then ran HSE06 on five of the defect's structures and on the perfect cell, with the atoms held. Those are the states that were stable in r²SCAN or might become so, and the hybrid hasn't tested any other charge. The valence-band top is the perfect cell's highest level, moved by r²SCAN's step from its k-point to the true top, and the gap of 3.6 eV is HSE06's by our DFT code.", "As the Fermi level rises through the gap, the defect's charge goes from +1 to 0, then −1, then −2. (+1/0) lies 0.81 eV above the valence-band top and 2.78 eV below the conduction-band bottom. (0/−1) lies 1.69 eV above the valence-band top and 1.91 eV below the conduction-band bottom. (−1/−2) lies 2.30 eV above the valence-band top and 1.30 eV below the conduction-band bottom.", "Counting from the valence-band top, the study from r²SCAN's energies, in the same gap, has (+1/0) at 0.65 eV; (0/−1) at 1.75 eV; (−1/−2) at 2.30 eV.", "At a charge of −2, it has 1 Sc at 1.96 Å and 3 Cu at 2.04 Å. At a charge of −1, with one unpaired electron and 69% of the atoms' spin on one Cu and one O, it has 3 Cu at 1.89 to 2.07 Å and 1 Sc at 2.07 Å. At a charge of 0, with two unpaired electrons and 82% of the atoms' spin on three Cu and one O, it has 3 Cu at 1.95 Å and 1 Sc at 2.20 Å. At a charge of +1, with one unpaired electron and 76% of the atoms' spin on three Cu, it has 3 Cu at 1.89 to 1.93 Å and 1 Sc at 2.29 Å.", "HSE06 often makes so wide a gap too narrow, by a few tenths of an eV or, in the widest, by over 2 eV, so levels may lie further from one edge or both than is given, and one just inside the true gap may be missed."]}, "run_times": {"this_property": ["Our DFT code, r²SCAN single point (4 atoms, 196 k-points): 3 s on 4 vCPUs (AMD EPYC).", "Our DFT code, HSE06 single point with band energies, 2 runs (4 atoms, 196 k-points): 7 s (bands at 1 k-point) and 23 s (bands at 3 k-points) on 16 vCPUs (AMD EPYC).", "Our DFT code, r²SCAN single point with band energies (4 atoms, 432 k-points, bands at 4 k-points): 3 s on 4 vCPUs (AMD EPYC).", "Our DFT code, r²SCAN DFPT Γ-point phonons, permittivity and Born charges with their ground state (4 atoms, 338 k-points, further k-points of its own for the field's response): 13 s on 4 vCPUs (AMD EPYC).", "pydefect, finite-size charge corrections, 26 runs: 2 to 3 s each on 4 vCPUs, summing to 64 s.", "Its runs, timed or not, include those on the perfect crystal, and the semilocal search for the defect's structures."]}}